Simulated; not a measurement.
{"formula": "C2H2Cu3I2N3", "space_group": "P2/c", "property": "electric field gradients and quadrupole couplings", "method": {"name": "r²SCAN+rVV10", "program": "dft", "known_error": "In our tests on 74 crystals, 83 quadrupole couplings of various elements lay typically 10% from the measured ones, and within 25% four times in five, though small ones can be far off."}, "notes": ["The gradients are for atoms at rest. Vzz is the tensor's principal value of largest size. A coupling is the size of eQVzz/h, for the isotope's tabulated quadrupole moment Q (Stone, IAEA, INDC(NDS)-0833, 2021). A site's number counts its element's sites in the structure's order.", "Spin–orbit coupling is left out, which can move the gradients at and beside I. In our tests it moved some heavy elements' by next to nothing, and Bi's in Bi₂Se₃ by over half.", "Our tests had no ²H, and no ¹⁴N in a molecule. Where water or a CH₃, NH₃ or NH₄ group turns, a measured coupling is an average, and can be far smaller.", "The remaining notes are on the crystal's structure and ground state.", "r²SCAN binds monovalent Cu in halides too weakly against divalent Cu and the metal, by 0.3 to 0.5 eV for each Cu atom in our tests against measurement. So it makes the real CuCl, CuBr and CuI unstable, and halides with less Cu too stable.", "r²SCAN+rVV10 puts Cu's and Ag's filled d levels too high, so such a compound's gap is typically 0.6 to 1.1 eV too narrow, and can close."], "caution": "Some of these results are doubtful; see the notes after them.", "values": {"sites": {"Cu1": {"Vzz_1e21_V_per_m2": -13.8, "asymmetry": 0.09, "Vzz_axis": "towards a neighbouring N", "isotope": "63Cu", "quadrupole_coupling_size_MHz": 73.2, "highest_NQR_line_MHz": 36.7}, "Cu2": {"Vzz_1e21_V_per_m2": -12.8, "asymmetry": 0.09, "Vzz_axis": "towards a neighbouring N", "isotope": "63Cu", "quadrupole_coupling_size_MHz": 67.9, "highest_NQR_line_MHz": 34.0}, "Cu3": {"Vzz_1e21_V_per_m2": -6.82, "asymmetry": 0.16, "Vzz_axis": "towards a neighbouring N", "isotope": "63Cu", "quadrupole_coupling_size_MHz": 36.3, "highest_NQR_line_MHz": 18.2}, "Cu4": {"Vzz_1e21_V_per_m2": 1.26, "asymmetry": 0.35, "Vzz_axis": "at 60° to its shortest bond (to Cu)", "isotope": "63Cu", "quadrupole_coupling_size_MHz": 6.71, "highest_NQR_line_MHz": 3.43}, "C1": {"Vzz_1e21_V_per_m2": -2.12, "asymmetry": 0.44}, "C2": {"Vzz_1e21_V_per_m2": -2.08, "asymmetry": 0.38}, "N1": {"Vzz_1e21_V_per_m2": 6.37, "asymmetry": 0.67, "isotope": "14N", "quadrupole_coupling_size_MHz": 3.15, "highest_NQR_line_MHz": 2.89}, "N2": {"Vzz_1e21_V_per_m2": -3.68, "asymmetry": 0.87, "isotope": "14N", "quadrupole_coupling_size_MHz": 1.82, "highest_NQR_line_MHz": 1.76}, "N3": {"Vzz_1e21_V_per_m2": 6.69, "asymmetry": 0.87, "isotope": "14N", "quadrupole_coupling_size_MHz": 3.31, "highest_NQR_line_MHz": 3.2}, "H1": {"Vzz_1e21_V_per_m2": 2.84, "asymmetry": 0.09, "isotope": "2H", "quadrupole_coupling_size_MHz": 0.196, "highest_NQR_line_MHz": 0.151}, "H2": {"Vzz_1e21_V_per_m2": 2.87, "asymmetry": 0.09, "isotope": "2H", "quadrupole_coupling_size_MHz": 0.198, "highest_NQR_line_MHz": 0.153}, "I1": {"Vzz_1e21_V_per_m2": 19.5, "asymmetry": 0.37, "isotope": "127I", "quadrupole_coupling_size_MHz": 324, "highest_NQR_line_MHz": 94.7}, "I2": {"Vzz_1e21_V_per_m2": -28.9, "asymmetry": 0.96, "isotope": "127I", "quadrupole_coupling_size_MHz": 480, "highest_NQR_line_MHz": 128}}}, "structure": {"cell": {"a": 9.531, "b": 4.024, "c": 21.375, "beta": 106.56}, "sites": [["Cu", "2a", 0, 0, 0], ["Cu", "2e", 0, 0.4791, 0.25], ["Cu", "4g", 0.3646, 0.3489, 0.3289], ["Cu", "4g", 0.4605, 0.1555, 0.663], ["C", "4g", 0.0156, 0.3242, 0.1204], ["C", "4g", 0.2038, 0.1854, 0.4274], ["N", "4g", 0.0632, 0.405, 0.3399], ["N", "4g", 0.0676, 0.184, 0.4351], ["N", "4g", 0.2051, 0.3166, 0.371], ["H", "4g", 0.1319, 0.3646, 0.1312], ["H", "4g", 0.3003, 0.0914, 0.4627], ["I", "4g", 0.2883, 0.1591, 0.7438], ["I", "4g", 0.386, 0.3416, 0.0819]], "relaxed_in": "r²SCAN+rVV10", "starting_structure": "a measured one from the Crystallography Open Database"}, "ground_state": {"method": "r²SCAN+rVV10", "program": "dft", "energy_above_hull_meV_per_atom": 155, "magnetic_order": "none"}, "notes_on_the_results": {"notes": ["By Löwdin's projections, Cu1's d orbitals hold 9.70 electrons, and dxy + dx²−y² − (dxz + dyz)/2 − dz² is +0.26, with z along the axis of Vzz; Cu2's d orbitals hold 9.72 electrons, and dxy + dx²−y² − (dxz + dyz)/2 − dz² is +0.21, with z along the axis of Vzz; Cu3's d orbitals hold 9.85 electrons, and dxy + dx²−y² − (dxz + dyz)/2 − dz² is 0.00, with z along the axis of Vzz. These counts move charge from anions to cations, so they compare only between sites with like neighbours, and to about 0.03 electron. A positive imbalance makes Vzz more positive, but uneven p orbitals, which aren't counted, often outweigh it.", "Where the asymmetry is near 1, Vzz's sign and axis say little."]}, "run_times": {"this_property": ["r²SCAN+rVV10 single point with electric field gradients (48 atoms, 60 k-points): 52 s on 16 vCPUs (AMD EPYC).", "r²SCAN+rVV10 single point (48 atoms, 60 k-points): 72 s on 16 vCPUs (AMD EPYC).", "Together these used 33 vCPU-minutes."]}}